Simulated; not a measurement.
{"formula": "La3Al5S12", "space_group": "Ia-3d", "property": "relaxed structure and formation energy", "method": {"name": "r²SCAN", "program": "dft", "known_error": "On compounds other than oxides and halides in our tests, it missed measured formation enthalpies by 0.06 eV per atom and volumes by 1.6% on average. Its competing phases and elements may have used any of our builds. Put on one zero, their energies agreed within 0.13 meV per atom in nine of ten, but about one magnetic run in fifty ended in another state."}, "notes": ["A learned potential took the relaxation's first steps, and DFT finished it. No distortion of lower symmetry was looked for, except any that an order of spins or orbitals brings, so the crystal may be unstable against one.", "The hull is built from a list of measured and predicted phases of these elements, in the same method. Most of those were relaxed by a learned potential and then loosely by DFT, which in a few left the potential's cell as it was.", "A label such as Al1 counts that element's sites, in the structure's order.", "The formation energy is relative to double hcp La, fcc Al and orthorhombic S₈.", "Our list of phases has no other structure of this formula, so none was compared.", "The gap in r²SCAN is typically 20 to 30% too narrow, by our tests."], "structure": {"cell": {"a": 15.182}, "sites": [["La", "24c", 0.125, 0, 0.25], ["Al", "16a", 0, 0, 0], ["Al", "24d", 0.375, 0, 0.25], ["S", "96h", 0.0315, 0.0538, 0.6475]], "relaxed_in": "r²SCAN", "before_relaxation": {"source": "a calculated one from the Open Quantum Materials Database", "space_group": "Ia-3d", "cell": {"a": 15.198}, "sites": [["La", "24c", 0.125, 0, 0.25], ["Al", "16a", 0, 0, 0], ["Al", "24d", 0.375, 0, 0.25], ["S", "96h", 0.0309, 0.0544, 0.6476]]}}, "values": {"formation_energy_eV_per_atom": -1.761, "energy_above_hull_meV_per_atom": 0, "cohesive_energy_eV_per_atom": 5.02, "band_gap_eV": 2.44, "gap_is_direct": true, "least_direct_gap_eV": 2.44, "density_g_per_cm3": 3.55, "volume_Å3_per_atom": 21.87, "magnetic_order": "none", "dimensions_of_bonding": 3, "is_polar": false, "nearest_neighbours_Å": {"Al–S": 2.26, "La–S": 2.96}, "neighbours": {"La": "8 S (4 at 2.96 and 4 at 3.04 Å)", "Al1": "6 S at 2.43 Å [AlS₆ octahedron, angles 86 to 94°]", "Al2": "4 S at 2.26 Å [AlS₄ tetrahedron, angles 102 to 113°]", "S": "2 Al at 2.26 and 2.43 Å (130° apart) and 2 La at 2.96 and 3.04 Å"}, "shortest_distances_of_other_pairs_Å": {"La–Al": 3.8}, "lowest_mixture_of_other_formulas": [{"formula": "LaAlS3", "space_group": "Pna2_1", "share_of_atoms": 0.75, "formation_energy_eV_per_atom": -1.923, "structure_is_by_analogy": true}, {"formula": "Al2S3", "space_group": "I4_1/amd", "share_of_atoms": 0.25, "formation_energy_eV_per_atom": -1.244, "structure_is_from": "the Materials Project"}], "energy_above_that_mixture_meV_per_atom": -8}, "notes_on_the_results": {"notes": ["Through its 8 S, La shares edges with 4 La and 6 Al, and corners with 4 Al. Through its 6 S, Al1 shares edges with 6 La, and corners with 6 Al (Al–S–Al 130°). Through its 4 S, Al2 shares edges with 2 La, and corners with 4 La and 4 Al (Al–S–Al 130°).", "The relaxed crystal is itself among the listed phases, one from Alexandria.", "No moments survive from a start with parallel spins.", "The band gap is direct, at Γ."]}, "run_times": {"relaxation_and_ground_state": ["The learned potential PET-MAD, first guess at the structure, which DFT may not use (80 atoms): 16 s on 4 vCPUs (AMD EPYC).", "r²SCAN single point, 2 runs (80 atoms): 12 s (3×3×3 k-mesh) and 17 s (2×2×2 k-mesh, spin-polarised) on 16 vCPUs (AMD EPYC).", "r²SCAN relaxation (80 atoms, 2×2×2 k-mesh, 4 steps): 17 s on 16 vCPUs (AMD EPYC).", "r²SCAN single point with band energies, 2 runs (80 atoms, 2×2×2 k-mesh): 14 s (bands at 2 k-points) and 20 s (bands at 7 k-points) on 16 vCPUs (AMD EPYC).", "Together these used 22 vCPU-minutes."]}}